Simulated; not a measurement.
{"formula": "TlMnMoF6", "space_group": "P-31c", "property": "band gap", "method": {"name": "HSE06, without phonons or spin–orbit coupling", "program": "dft", "known_error": "In our tests on 44 magnetic insulators of 3d metals, HSE06 missed the measured gap, mostly an edge of absorption, by 0.7 eV on average, and was usually too wide."}, "notes": ["The least direct gap is taken within one spin.", "Spin–orbit coupling, which is left out, may narrow this gap.", "In our tests on 202 insulators with thallium, it took 0.15 eV off the gap in the median, and up to 1.0.", "HSE06's band edges were sought on its k-mesh, at points where the ground state's bands lie at or near their edges, and where its own levels pointed to a narrower gap. So a place that symmetry doesn't fix is usually taken from those bands, and is only rough.", "Excitations within a partly filled d shell can absorb light far below this gap.", "An atomic sphere holds only a third to three quarters of a 4d or 5d ion's spin.", "Coordinates of k are in the reciprocal axes of the conventional cell.", "The remaining notes are on the crystal's structure and ground state.", "The gap in r²SCAN+U may be too narrow, but a U on Mo or W can also open a gap in a crystal that is really a metal.", "r²SCAN+U can choose the wrong magnetic order, or give one to a crystal that really has none."], "caution": "The crystal's structure or ground state is in some doubt; see the notes after the results.", "structure": {"cell": {"a": 5.669, "c": 11.716}, "sites": [["Tl", "2b", 0, 0, 0], ["Mn", "2c", "1/3", "2/3", 0.25], ["Mo", "2d", "2/3", "1/3", 0.25], ["F", "12i", 0.0078, 0.3735, 0.6566]], "relaxed_in": "r²SCAN+U (U = 1.7 eV on Mn and 2.7 eV on Mo)", "starting_structure": "a calculated one from the Alexandria database"}, "values": {"band_gap_eV": 4.03, "gap_type": "indirect", "valence_top_at": "near k = (0.33, 0.33, 0.36)", "conduction_bottom_at": "M", "least_direct_gap_eV": 4.11, "least_direct_gap_at": "M", "band_gap_with_spin_orbit_eV": null, "sizes_of_the_largest_moments_within_atomic_spheres_μB": {"Mn": 4.3, "Mo": 1.77}}, "ground_state": {"method": "r²SCAN+U", "program": "dft", "energy_above_hull_meV_per_atom": 30, "band_gap_eV": 3.82, "band_gap_with_spin_orbit_eV": 3.62, "magnetic_order": "ferromagnetic", "kind_of_order_is_decided_in_this_method": false}, "notes_on_the_results": {"notes": ["Both edges belong to the majority spin.", "HSE06 with spin–orbit coupling isn't set up here for magnets. The change that the coupling makes in r²SCAN+U would leave a gap of 3.83 eV, but what it does to this partly filled shell there needn't hold in HSE06.", "The remaining notes are on the crystal's structure and ground state.", "The magnetic order is undecided, since the lowest states are too close to rank with confidence.", "The gap depends on the order: in r²SCAN+U and on the same k-points, another state, with opposed spins and no net moment, has a gap that is 0.22 eV wider."]}, "run_times": {"this_property": ["HSE06 single point with band energies (18 atoms, 32 k-points, bands at 1 k-point, spin-polarised): 60 s on 16 vCPUs (Intel Xeon).", "PBEsol+U single point (18 atoms, 12 k-points, spin-polarised): 11 s on 4 vCPUs (Intel Xeon).", "HSE06 single point (18 atoms, 32 k-points, spin-polarised): 15 s on 16 vCPUs (AMD EPYC).", "Together these used 21 vCPU-minutes."]}}